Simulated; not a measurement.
{"formula": "BaPd6Au6", "space_group": "Immm", "property": "orbital make-up of the electronic states", "method": {"name": "r²SCAN, with Löwdin's projections of the states", "program": "our DFT code", "known_error": "In our tests on 61 crystals, our DFT code and VASP agreed within 0.05 eV on a centre and 1 point on a share nine times in ten, but another choice of orbitals often changes a share by 10 to 60% of itself, and typically moves a centre by 0.1 eV, or by 0.3 for an early metal's d and 0.7 for a metal's p."}, "notes": ["Our DFT code projects the states on free atoms' orbitals, made orthogonal by Löwdin's method, and our own script averages over energy, so counts and shares are approximate.", "A shell's centre is the mean energy of the middle 80% of its filled states, over all its element's atoms, and its marks are the means around their 10% and 90% points. Its count includes its share of the bonds, so a formally empty shell has one too.", "Energies are from the Fermi level, and states are counted down to −12 eV, or −17 for Ba 5p. A shell may have gaps between its marks, so its centre is a mean and needn't be a level. Weight in a distant band can pull a mark far out, and the centre too.", "Densities of states are of both spins, and are converged to about 5%, except beside narrow peaks and in dips. Those at the Fermi level are averaged over about 0.1 eV, so beside a steep edge they take in its tail.", "The rest of the states lies in shells that aren't named, such as most elements' outer s, or in no orbital, as between the atoms. Most metals' empty p shells aren't projected on, so their neighbours' counts and shares take in part of that weight.", "The empty d shell of Ba is projected on for the shares, and not for the counts.", "The d shell of Ba is wide enough to take in part of the neighbours' states, so its weight at the Fermi level can be too high.", "These states are calculated without spin–orbit coupling, which would split Au 5d and Ba 5p."], "values": {"filled_shells": {"Ba 5p": {"electrons_per_atom": 6.0, "centre_eV": -12.82, "lower_mark_eV": -12.9, "upper_mark_eV": -11.5}, "Pd 4d": {"electrons_per_atom": 9.4, "centre_eV": -2.28, "lower_mark_eV": -4.7, "upper_mark_eV": -0.7}, "Au 5d": {"electrons_per_atom": 9.8, "centre_eV": -3.9, "lower_mark_eV": -5.4, "upper_mark_eV": -1.8}}, "states_at_the_fermi_level_per_eV_per_atom": 0.47, "mean_states_per_eV_per_atom_in_ranges_from_the_fermi_level": {"−1.5 to 0 eV": 1.34, "−0.3 to 0 eV": 0.58, "0 to 0.3 eV": 0.38, "0 to 1.5 eV": 0.31}, "shares_at_the_fermi_level_percent": {"Pd 4d": 60, "Au 5d": 12, "Ba 5d": 3, "the rest": 24}, "states_at_the_fermi_level_per_eV_per_atom_of_its_element": {"Ba 5d": 0.21, "Pd 4d": 0.62, "Au 5d": 0.12}}, "structure": {"cell": {"a": 5.432, "b": 9.336, "c": 9.346}, "sites": [["Ba", "2a", 0, 0, 0], ["Pd", "4h", 0, 0.2674, 0.5], ["Pd", "8k", 0.25, 0.25, 0.25], ["Au", "4g", 0, 0.3439, 0], ["Au", "4i", 0, 0, 0.3511], ["Au", "4j", 0.5, 0, 0.2196]], "relaxed_in": "r²SCAN", "starting_structure": "a calculated one from the Alexandria database"}, "ground_state": {"method": "r²SCAN", "program": "our DFT code", "energy_above_hull_meV_per_atom": 69, "magnetic_order": "none"}, "notes_on_the_results": {"notes": ["Within 1.5 eV of the Fermi level the density of states, per eV and atom and averaged over about 0.1 eV, is highest (2.09) at −1.30 eV. Within 1.5 eV of the Fermi level it is lowest (0.21) at +1.45 eV."]}, "run_times": {"this_property": ["Our DFT code, r²SCAN single point with density of states, 2 runs (13 atoms, 8×8×8 k-mesh, 14×14×14 k-mesh for the density of states): 60 s to 2.3 min each on 16 vCPUs.", "Of these, the runs added for the analysis of the shells (methods run: r²SCAN) used 16 vCPU-minutes.", "Of these, the runs added for the analysis of the Fermi level (methods run: r²SCAN) used 37 vCPU-minutes.", "A calculation may also rest on runs that weren't added for it."]}}